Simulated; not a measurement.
{"formula": "Sr3Mg2Sb4", "space_group": "C2/m", "property": "optical response and colour of a metal", "method": {"name": "r²SCAN+rVV10", "program": "dft", "known_error": "In our tests on 21 metals, its reflectance near 633 nm missed the measured one by 4 percentage points in the median, but by 19 to 28 in copper, TiN and AuAl₂, and in an earlier test by 38 in VN."}, "notes": ["The spectrum is that of independent particles, without local fields or spin–orbit coupling. The free electrons' damping isn't calculated, but taken as 0.1 eV. The transitions between bands are smeared by 0.1 eV, and their lifetimes, which would smooth peaks and dips, are left out.", "A reflectance is a flat surface's at normal incidence, and the colour is that of its mirror reflection in daylight. They and ε are means over polarisations. The film is free-standing and has that mean ε, and the sunlight is AM1.5G. The sphere is far smaller than the wavelength, and a value for a range is a mean over photon energy."], "caution": "Some of these results are doubtful; see the notes after them.", "values": {"unscreened_plasma_energy_of_free_electrons_eV": null, "polarisation_of_plasmon_and_onset": "none, as they are those of the mean ε", "lowest_plasmon_eV": null, "interband_onset_eV": null, "reflectance_percent": {"450 nm": 40, "550 nm": 36, "633 nm": 33, "650 nm": 33}, "permittivity_at_633_nm": {"ε1": 13, "ε2": 2.9}, "interband_ε2": {"0.5 eV": 1.6, "0.75 eV": 0.99, "1 eV": 0.9, "1.25 eV": 1.3, "1.5 eV": 1.5, "2 eV": 3.0, "3 eV": 14, "5 eV": 8.8}, "colour_CIELAB": {"L*": 66, "a*": -1, "b*": -5, "C*": 5}, "sunlight_absorbed_by_an_opaque_piece_percent": 68, "daylight_through_a_10_nm_film_percent": 46, "width_of_hyperbolic_range_eV": 0.09, "absorption_of_a_small_sphere_in_water_um2_per_um3": {"400 to 700 nm": 5.1, "700 to 1350 nm": 1.0}, "mean_interband_ε2_from_800_to_2500_nm": 1.1}, "structure": {"cell": {"a": 17.245, "b": 4.707, "c": 7.59, "beta": 112.28}, "sites": [["Sr", "2a", 0, 0, 0], ["Sr", "4i", 0.1392, 0, 0.5688], ["Mg", "4i", 0.3237, 0, 0.0199], ["Sb", "4i", 0.2094, 0, 0.2108], ["Sb", "4i", 0.4942, 0, 0.3075]], "relaxed_in": "r²SCAN+rVV10", "starting_structure": "a calculated one, made by putting other elements into a structure from the Materials Project or the Crystallography Open Database and relaxing it with the learned potential PET-OMat"}, "ground_state": {"method": "r²SCAN+rVV10", "program": "dft", "energy_above_hull_meV_per_atom": 27, "magnetic_order": "none"}, "notes_on_the_results": {"notes": ["In this method it is a semimetal, whose few free carriers depend on how the Fermi level is smeared. Their plasma energy comes out about 1.1 eV (1.4 along c, 1.1 along b and 0.4 perpendicular to the bc plane), which is too rough to count as a value, and the plasmon gets none either.", "Up to 8 eV, the mean ε₂ of the transitions between bands has a local peak of 16 at 3.5 eV. It is already over 1 at 0.3 eV, the lowest energy that is looked at, so no onset is given. But it falls under 1 higher up. Counting only energies below 5 eV, it stays there longest from 0.68 eV, and that stretch ends at 1.12 eV.", "At 633 nm, depending on the polarisation, the reflectance runs from 29 to 37%, a contrast of 7 points by the unrounded values.", "The absorption of a small sphere of it in water has no strong, clear peak between 0.5 and 5 eV, but rises to 63 μm² per μm³ by 5 eV. The sphere's plasmon needs ε₁ near −3.5 and a small ε₂.", "From 0.3 eV, the lowest energy that is looked at, to 0.39 eV the crystal is hyperbolic: ε₁ is negative for one polarisation and positive for another, and in both larger in size than ε₂. The loss matters least at 0.30 eV, where ε is −18 + 13i along c and 8.7 + 1.9i perpendicular to the bc plane. Its upper end is set by the negative ε₁, and just beyond it ε is −5.8 + 6.1i along c."]}, "run_times": {"this_property": ["r²SCAN+rVV10 single point with independent-particle optics (9 atoms, 243 k-points, 147 bands, k·p interpolation between the k-points): 36 s on 16 vCPUs (AMD EPYC)."]}}